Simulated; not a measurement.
{"formula": "Mg3BN3", "space_group": "P6_3/m", "property": "spin–orbit splittings at the band edges", "method": {"name": "r²SCAN with spin–orbit coupling", "program": "dft", "known_error": "In our tests on 11 semiconductors with no atom heavier than tellurium, r²SCAN's split-off energies were typically 5% under the measured ones (in Carrier and Wei, arXiv:cond-mat/0403409), while its gaps are usually too narrow, and its spin splittings have had only one test against measurement (Sakano et al., arXiv:1205.3005)."}, "notes": ["The bands, and so the gap, were made self-consistent with spin–orbit coupling, with no atom moved.", "The crystal has an inversion, which with time reversal keeps every level twofold, so no band's spins are split.", "Coordinates of k are in the reciprocal axes of the conventional cell.", "The remaining notes are on the crystal's structure and ground state.", "The gap in r²SCAN is typically 20 to 30% too narrow, by our tests."], "structure": {"cell": {"a": 6.036, "c": 4.474}, "sites": [["Mg", "6h", 0.3537, 0.0777, 0.25], ["B", "2c", "1/3", "2/3", 0.25], ["N", "6h", 0.0981, 0.6915, 0.25]], "relaxed_in": "r²SCAN", "starting_structure": "a calculated one from the Alexandria database"}, "values": {"r²SCAN_gap_without_the_coupling_eV": 2.59, "r²SCAN_gap_with_the_coupling_eV": 2.59, "valence_top_at": "near k = (0.33, 0.33, 0.33)", "conduction_bottom_at": "Γ", "valence_spin_splitting_meV": 0, "valence_spin_splitting_coefficient_α_eV_Å": 0, "conduction_spin_splitting_meV": 0, "conduction_spin_splitting_coefficient_α_eV_Å": 0}, "ground_state": {"method": "r²SCAN", "program": "dft", "energy_above_hull_meV_per_atom": 40, "magnetic_order": "none"}, "notes_on_the_results": {"notes": ["Without the coupling, neither edge is a threefold level that lies clear of the other bands, so no split-off energy is given.", "The remaining notes are on the crystal's structure and ground state.", "Another structure of this formula, a measured one (COD 1511235) in space group P6_3/mmc, lies 24 meV per atom below the crystal."]}, "run_times": {"this_property": ["r²SCAN+SOC single point with band energies (14 atoms, 80 k-points, with a search for the band edges over many further k-points): 6 s on 16 vCPUs (AMD EPYC)."]}}